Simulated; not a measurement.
{"title": "Mg in place of Ga, by its depth in GaSb(110)", "sort": "surface segregation", "process": "epitaxy on GaSb from the vapour, or its doping, pretreatment or contamination", "equation": "Mg (deep) + Ga (shallow) → Mg (shallow) + Ga (deep)", "surface": "GaSb(110): unreconstructed, and the face of cleavage rather than the usual one of growth. It is clean.", "series": [{"series": "surface segregation, as the dopant changes (its sublattice: cation sites; crystal: GaSb; face: (110); cover: none)", "what_changes": "the dopant", "here": "Mg"}, {"series": "surface segregation, as the crystal changes (dopant: Mg; its sublattice: cation sites; face: (110); cover: none)", "what_changes": "the crystal", "here": "GaSb"}], "method": {"slab": "The slab has 9 atomic layers, and was built at the bulk's r²SCAN+rVV10 lattice constants. Its lowest layer is held, as is the underside's ending of H. The top's reconstruction and cover were chosen, and weren't tested against others. The dopant was relaxed from the lattice's sites. No other form, such as an interstitial, was searched for. For this record DFT relaxed all but the 24 held atoms of the slab's 120 (Ga₅₃MgSb₅₄H₁₂), in a periodic cell of 12.95 by 12.21 Å at 90° (1.58 nm²) that is 32.5 Å high.", "dft": "Plane-wave PAW DFT in our DFT code, with a cutoff of 510 eV (around which the plane waves fade out), a 2×2 mesh of k-points shifted from Γ by 0.5 and 0.5 of a step, Gaussian smearing of 0.02 eV and a dipole correction. Structures were converged on r²SCAN+rVV10's own forces, to 0.03 eV/Å unless a doubt says otherwise, by our optimiser, in which a learned potential only chooses the next point. Each energy is then a single point with a search for lower electronic states, magnetic ones included. The values in HSE06-D3(BJ), rev-vdW-DF2 and RPBE are such single points on r²SCAN+rVV10's structures, and not those methods' own minima or saddles. RPBE has no dispersion term, so can put a state that dispersion binds, as it does a large adsorbed molecule, far too high.", "search": "Each slab was relaxed by DFT from the built lattice, with no search for rebuilt forms, so a lower form may exist."}, "known_errors": ["This sort of step missed our check against measurements. Against 6 measured segregation enthalpies on Si(001) and Ge(001), r²SCAN+rVV10 was off by 0.29 eV on average (53% of their mean size), and too low in 4. On the same structures the error was 0.30 eV (53%) in HSE06-D3(BJ), 0.26 eV (47%) in rev-vdW-DF2, 0.28 eV (51%) in RPBE. Of 9 differences over 0.3 eV between those cases, r²SCAN+rVV10 had the right sign in 8, and was off by 0.39 eV (72%) on average. The references are all one laboratory's, from growth that may not have reached equilibrium, and no compound was checked.", "On our structures, mostly of non-metals, VASP's single points repeated 133 of r²SCAN+rVV10's barriers to 0.008 eV on average (1% of their mean size), and 159 reaction energies to 0.012 eV (1%). A finer k-mesh moved such values by under 0.01 eV on average (under 1%), and by 0.17 eV at most.", "Segregation energies can depend more on the k-mesh than that average, where the dopant gives a carrier. A dopant can also give its carrier to the surface's own states, and its energy then needn't have levelled off by the deep reference's layer.", "Energies are electronic ones, extrapolated to no smearing, with no zero-point, thermal or entropy terms and no spin–orbit coupling. They hold for this slab and coverage, and the slab's size wasn't varied for this case."], "values": [{"quantity": "segregation energy to the top atomic layer", "definition": "The neutral slab's energy with the Mg atom there, less that with it in the sixth atomic layer, so it's negative where the shallower site is favoured. There is one Mg atom to 158 Å² of the face, so neither state is the dilute bulk's.", "eV": {"r²SCAN+rVV10": -0.17, "HSE06-D3(BJ)": -0.17, "rev-vdW-DF2": -0.1, "RPBE": -0.08}, "agreement": "The slab's 3 methods with dispersion agree on the sign, and span 0.07 eV, or 41% of r²SCAN+rVV10's value. RPBE, without dispersion, has the same sign as r²SCAN+rVV10."}, {"quantity": "segregation energy to the second atomic layer", "definition": "As for the value before, at this site.", "eV": {"r²SCAN+rVV10": -0.22, "HSE06-D3(BJ)": -0.2, "rev-vdW-DF2": -0.19, "RPBE": -0.24}, "agreement": "The slab's 3 methods with dispersion agree on the sign, and span 0.03 eV, or 14% of r²SCAN+rVV10's value. RPBE, without dispersion, has the same sign as r²SCAN+rVV10."}, {"quantity": "segregation energy to the third atomic layer", "definition": "As for the value before, at this site.", "eV": {"r²SCAN+rVV10": -0.01, "HSE06-D3(BJ)": -0.02, "rev-vdW-DF2": 0.02, "RPBE": 0.02}, "agreement": "The slab's 3 methods with dispersion lie on both sides of zero, and span 0.04 eV."}, {"quantity": "segregation energy to the fourth atomic layer", "definition": "As for the value before, at this site.", "eV": {"r²SCAN+rVV10": -0.02, "HSE06-D3(BJ)": -0.02, "rev-vdW-DF2": -0.01, "RPBE": -0.01}, "agreement": "The slab's 3 methods with dispersion agree on the sign, and span 0.01 eV."}], "notes": ["HSE06-D3(BJ)'s values are less sure, since the program warned of the state “Mg in the top atomic layer”, the state “Mg in the second atomic layer”, the state “Mg in the third atomic layer”, the state “Mg in the fourth atomic layer” and the state “Mg in the sixth atomic layer” (gap may close).", "In HSE06-D3(BJ) the atoms' moments differ much from r²SCAN+rVV10's in the state “Mg in the second atomic layer”, the state “Mg in the third atomic layer”, the state “Mg in the fourth atomic layer” and the state “Mg in the sixth atomic layer”."], "states": {"about": "All of these are r²SCAN+rVV10's, unless a key names another method. An atom's number is its place in the cell, and a bonded neighbour is any atom within about 1.3 times the sum of the covalent radii, which at a saddle can be a mere contact. Atoms' moments are Hirshfeld's. A slab's gap and edges are those of the whole thin slab at its k-points, surface states and underside included, so they aren't the material's own. Those points omit Γ, so they can overstate even the slab's gap, and serve only to compare states. The dipole is the whole cell's, and is positive where its positive end is on top.", "each": [{"state": "Mg in the top atomic layer", "formula": "Ga₅₃MgSb₅₄H₁₂", "forms_relaxed_by_dft": 1, "bonded_neighbours_Å": {"Mg8": "Sb4 2.77, Sb20 2.77, Sb5 2.77"}, "bader_charges_e": {"Mg8": 1.48}, "moments_muB": {"cell": 0.84}, "gap_eV": {"r²SCAN+rVV10": 0.04, "HSE06-D3(BJ)": 0.09}, "dipole_e_Å": -0.18, "positions_Å": "Sb4 2.01 4.14 25.03; Sb5 6.62 4.15 25.03; Mg8 4.31 5.55 24.42; Sb20 4.32 7.57 22.52"}, {"state": "Mg in the second atomic layer", "formula": "Ga₅₃MgSb₅₄H₁₂", "forms_relaxed_by_dft": 1, "bonded_neighbours_Å": {"Mg16": "Sb14 2.78, Sb13 2.78, Sb4 2.83, Sb28 2.84"}, "bader_charges_e": {"Mg16": 1.53}, "gap_eV": {"r²SCAN+rVV10": 0.0, "HSE06-D3(BJ)": 0.06}, "dipole_e_Å": -0.24, "positions_Å": "Sb4 2.18 4.65 25.34; Sb13 0.02 1.46 22.51; Sb14 4.32 1.46 22.51; Mg16 2.17 3.18 22.93; Sb28 2.17 4.49 20.41"}, {"state": "Mg in the third atomic layer", "formula": "Ga₅₃MgSb₅₄H₁₂", "forms_relaxed_by_dft": 1, "bonded_neighbours_Å": {"Mg32": "Sb44 2.74, Sb29 2.74, Sb28 2.75, Sb20 2.75"}, "bader_charges_e": {"Mg32": 1.54}, "gap_eV": {"r²SCAN+rVV10": 0.0, "HSE06-D3(BJ)": 0.05}, "dipole_e_Å": -0.12, "positions_Å": "Sb20 4.33 7.68 22.64; Sb28 2.12 4.44 20.38; Sb29 6.53 4.44 20.38; Mg32 4.33 6.07 20.40; Sb44 4.32 7.60 18.13"}, {"state": "Mg in the fourth atomic layer", "formula": "Ga₅₃MgSb₅₄H₁₂", "forms_relaxed_by_dft": 1, "bonded_neighbours_Å": {"Mg40": "Sb28 2.73, Sb38 2.73, Sb37 2.74, Sb52 2.75"}, "bader_charges_e": {"Mg40": 1.54}, "gap_eV": {"r²SCAN+rVV10": 0.0, "HSE06-D3(BJ)": 0.05}, "dipole_e_Å": -0.05, "positions_Å": "Sb28 2.17 4.55 20.47; Sb37 -0.05 1.38 18.17; Sb38 4.37 1.39 18.17; Mg40 2.17 2.99 18.23; Sb52 2.16 4.54 15.95"}, {"state": "Mg in the sixth atomic layer", "formula": "Ga₅₃MgSb₅₄H₁₂", "forms_relaxed_by_dft": 1, "bonded_neighbours_Å": {"Mg64": "Sb62 2.73, Sb52 2.73, Sb76 2.73, Sb61 2.74"}, "bader_charges_e": {"Mg64": 1.54}, "gap_eV": {"r²SCAN+rVV10": 0.0, "HSE06-D3(BJ)": 0.05}, "dipole_e_Å": 0.11, "positions_Å": "Sb52 2.16 4.55 16.12; Sb61 -0.05 1.38 13.88; Sb62 4.37 1.38 13.88; Mg64 2.16 2.99 13.87; Sb76 2.16 4.53 11.62"}]}, "run_times": ["r²SCAN+rVV10 relaxation in our DFT code, with the learned potential PET-MAD choosing the steps, 5 runs (120 atoms): 521 to 609 s each on 32 vCPUs (AMD EPYC, Intel Xeon).", "r²SCAN+rVV10 single point in our DFT code, with a search for lower electronic states, 5 runs (120 atoms): 202 to 595 s each on 32 vCPUs (AMD EPYC, Intel Xeon).", "rev-vdW-DF2 single point in our DFT code, with a search for lower electronic states, 5 runs (120 atoms): 119 to 298 s each on 32 vCPUs (AMD EPYC).", "RPBE single point in our DFT code, with a search for lower electronic states, 5 runs (120 atoms): 125 to 680 s each on 32 vCPUs (AMD EPYC, Intel Xeon).", "HSE06-D3(BJ) single point in our DFT code, with a search for lower electronic states, 5 runs (120 atoms): 760 to 1,182 s each on 60 vCPUs (AMD EPYC)."]}